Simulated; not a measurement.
{"formula": "C4H14Br2N2NiO6", "space_group": "P2_1/c", "property": "electric field gradients and quadrupole couplings", "method": {"name": "r²SCAN+U+rVV10 (U = 2.4 eV on Ni)", "program": "our DFT code", "known_error": "In our tests on 74 crystals, none a known magnet or with a U, 83 quadrupole couplings lay typically 10% from the measured ones, but small ones can be far off, and in four salts with nearly degenerate d orbitals Fe's Mössbauer splittings were mostly 1.6 to 3 times too large."}, "notes": ["The gradients are for atoms at rest. Vzz is the tensor's principal value of largest size. A coupling is the size of eQVzz/h, for the isotope's tabulated quadrupole moment Q (Stone, IAEA, INDC(NDS)-0833, 2021). A site's number counts its element's sites in the structure's order.", "The gradient at Ni is less sure than the known error says. In our repeats of gradients over 0.3 × 10²¹ V/m² that passed our other checks, our DFT code's and VASP's sizes differed by over a quarter at 17 of 48 sites of Ni and 12 of 44 of Ir, against 4% of all others.", "The gradients are those of the magnetic state, whose order, uneven filling of the orbitals or slight distortion can give a site a gradient or an asymmetry that the structure's symmetry forbids. Where it makes a site's atoms differ, the largest is given. An NQR line leaves out the hyperfine field of that order, which would split it.", "Our tests had no ²H, and no ¹⁴N in a molecule. Where water or a CH₃, NH₃ or NH₄ group turns, a measured coupling is an average, and can be far smaller.", "The remaining notes are on the crystal's structure and ground state.", "In our tests on oxides of divalent Mn or Ni, the gap in r²SCAN with a U was mostly too narrow, by up to 1.8 eV.", "r²SCAN+U+rVV10 can choose the wrong magnetic order, or give one to a crystal that really has none."], "caution": "Some of these results are doubtful; see the notes after them.", "structure": {"cell": {"a": 11.769, "b": 5.859, "c": 8.673, "beta": 111.3}, "sites": [["N", "4e", 0.3674, 0.2148, 0.9547], ["H", "4e", 0.0701, 0.6691, 0.1866], ["H", "4e", 0.1854, 0.7175, 0.1335], ["H", "4e", 0.2597, 0.1823, 0.7033], ["H", "4e", 0.2758, 0.0359, 0.2805], ["H", "4e", 0.3523, 0.0595, 1.0005], ["H", "4e", 0.3854, 0.1634, 0.5471], ["H", "4e", 0.4446, 0.205, 0.9247], ["Ni", "2a", 0, 0, 0], ["C", "4e", 0.1421, 0.2545, 0.8328], ["C", "4e", 0.262, 0.2127, 0.308], ["O", "4e", 0.0485, 0.1534, 0.2312], ["O", "4e", 0.0969, 0.7091, 0.0952], ["O", "4e", 0.1453, 0.1296, 0.9523], ["Br", "4e", 0.389, 0.7006, 0.158]], "relaxed_in": "r²SCAN+U+rVV10 (U = 2.4 eV on Ni)", "starting_structure": "a measured one from the Crystallography Open Database"}, "values": {"sites": {"N": {"Vzz_1e21_V_per_m2": 1.9, "asymmetry": 0.18, "isotope": "14N", "quadrupole_coupling_size_MHz": 0.941, "highest_NQR_line_MHz": 0.748}, "H1": {"Vzz_1e21_V_per_m2": 3.4, "asymmetry": 0.12, "isotope": "2H", "quadrupole_coupling_size_MHz": 0.235, "highest_NQR_line_MHz": 0.183}, "H2": {"Vzz_1e21_V_per_m2": 3.82, "asymmetry": 0.09, "isotope": "2H", "quadrupole_coupling_size_MHz": 0.264, "highest_NQR_line_MHz": 0.204}, "H3": {"Vzz_1e21_V_per_m2": 2.69, "asymmetry": 0.06, "isotope": "2H", "quadrupole_coupling_size_MHz": 0.186, "highest_NQR_line_MHz": 0.142}, "H4": {"Vzz_1e21_V_per_m2": 2.68, "asymmetry": 0.09, "isotope": "2H", "quadrupole_coupling_size_MHz": 0.185, "highest_NQR_line_MHz": 0.143}, "H5": {"Vzz_1e21_V_per_m2": 2.82, "asymmetry": 0.03, "isotope": "2H", "quadrupole_coupling_size_MHz": 0.195, "highest_NQR_line_MHz": 0.148}, "H6": {"Vzz_1e21_V_per_m2": 2.72, "asymmetry": 0.0, "isotope": "2H", "quadrupole_coupling_size_MHz": 0.188, "highest_NQR_line_MHz": 0.141}, "H7": {"Vzz_1e21_V_per_m2": 2.8, "asymmetry": 0.04, "isotope": "2H", "quadrupole_coupling_size_MHz": 0.193, "highest_NQR_line_MHz": 0.147}, "Ni": {"Vzz_1e21_V_per_m2": 1.95, "asymmetry": 0.6, "isotope": "61Ni", "quadrupole_coupling_size_MHz": 7.64, "highest_NQR_line_MHz": 4.04}, "C1": {"Vzz_1e21_V_per_m2": 3.57, "asymmetry": 0.28}, "C2": {"Vzz_1e21_V_per_m2": 3.92, "asymmetry": 0.18}, "O1": {"Vzz_1e21_V_per_m2": -11.1, "asymmetry": 0.88, "isotope": "17O", "quadrupole_coupling_size_MHz": 6.87, "highest_NQR_line_MHz": 1.85}, "O2": {"Vzz_1e21_V_per_m2": -13.2, "asymmetry": 0.82, "isotope": "17O", "quadrupole_coupling_size_MHz": 8.16, "highest_NQR_line_MHz": 2.22}, "O3": {"Vzz_1e21_V_per_m2": -11.6, "asymmetry": 0.75, "isotope": "17O", "quadrupole_coupling_size_MHz": 7.17, "highest_NQR_line_MHz": 1.98}, "Br": {"Vzz_1e21_V_per_m2": -4.86, "asymmetry": 0.96, "Vzz_axis": "at 68° to the line to its nearest atom, an H", "isotope": "79Br", "quadrupole_coupling_size_MHz": 36.3, "highest_NQR_line_MHz": 20.8}}}, "ground_state": {"method": "r²SCAN+U+rVV10", "program": "our DFT code", "energy_above_hull_meV_per_atom": 84, "magnetic_order": "ferromagnetic", "kind_of_order_is_decided_in_this_method": false}, "notes_on_the_results": {"notes": ["By Löwdin's projections, Br's p orbital along the axis of Vzz holds 1.94 electrons, and the two across it 1.87 each on average. These counts move charge from anions to cations, so they compare only between sites with like neighbours, and to about 0.03 electron. In our tests an imbalance of under 0.2 electron followed the gradient poorly.", "Where the asymmetry is near 1, Vzz's sign and axis say little.", "The remaining notes are on the crystal's structure and ground state.", "The magnetic order is undecided, since the lowest states are too close to rank with confidence."]}, "run_times": {"this_property": ["Our DFT code, r²SCAN+U+rVV10 single point with electric field gradients (58 atoms, 80 k-points, spin-polarised): 83 s on 16 vCPUs (AMD EPYC).", "Our DFT code, r²SCAN+U+rVV10 single point (58 atoms, 80 k-points, spin-polarised): 67 s on 16 vCPUs (AMD EPYC).", "Together these used 40 vCPU-minutes."]}}